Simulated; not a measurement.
{"formula": "Sc4RhPdCu2", "space_group": "R-3m", "property": "optical response and colour of a metal", "method": {"name": "r²SCAN", "program": "dft", "known_error": "In our tests on 21 metals, its reflectance near 633 nm missed the measured one by 4 percentage points in the median, but by 19 to 28 in copper, TiN and AuAl₂, and in an earlier test by 38 in VN."}, "notes": ["The spectrum is that of independent particles, without local fields or spin–orbit coupling. The free electrons' damping isn't calculated, but taken as 0.1 eV. The transitions between bands are smeared by 0.1 eV, and their lifetimes, which would smooth peaks and dips, are left out.", "A reflectance is a flat surface's at normal incidence, and the colour is that of its mirror reflection in daylight. They and ε are means over polarisations. The film is free-standing and has that mean ε, and the sunlight is AM1.5G. The sphere is far smaller than the wavelength, and a value for a range is a mean over photon energy. The dip is the lowest clear local minimum from 390 to 750 nm, and its place is only rough.", "r²SCAN puts the filled d bands of Cu too high, so any transitions from them begin too low, in a true metal by some tenths of an eV.", "The lowest plasmon is taken as the first energy at which ε₁ rises through zero with an ε₂ under 2, or under 5 if that zero is sharp. The strongest peak of energy loss can lie far higher. Over 8 eV ε₁ often grazes zero, so the plasmon can be many eV wide, and another zero could have counted. Its energy hasn't been tested against measurement."], "structure": {"cell": {"a": 4.594, "c": 22.513}, "sites": [["Sc", "6c", 0, 0, 0.1232], ["Sc", "6c", 0, 0, 0.3734], ["Rh", "3a", 0, 0, 0], ["Pd", "3b", 0, 0, 0.5], ["Cu", "6c", 0, 0, 0.2509]], "relaxed_in": "r²SCAN", "starting_structure": "a calculated one from the Alexandria database"}, "values": {"unscreened_plasma_energy_of_free_electrons_eV": 5.12, "least_unscreened_plasma_energy_over_polarisations_eV": 5.03, "polarisation_of_plasmon_and_onset": "none, as they are those of the mean ε", "lowest_plasmon_eV": 12.63, "interband_onset_eV": null, "reflectance_percent": {"450 nm": 26, "550 nm": 36, "633 nm": 50, "650 nm": 53}, "permittivity_at_633_nm": {"ε1": -3.4, "ε2": 6.4}, "dip_in_reflectance": {"wavelength_nm": 440, "reflectance_percent": 26}, "interband_ε2": {"0.5 eV": 70, "0.75 eV": 27, "1 eV": 14, "1.25 eV": 9.5, "1.5 eV": 7.6, "2 eV": 6.0, "3 eV": 6.7, "5 eV": 11}, "plasmonic_quality_−ε1/ε2_at_633_nm": 0.54, "colour_CIELAB": {"L*": 68, "a*": 4, "b*": 14, "C*": 14}, "sunlight_absorbed_by_an_opaque_piece_percent": 39, "daylight_through_a_10_nm_film_percent": 52, "width_of_hyperbolic_range_eV": 0.0, "absorption_of_a_small_sphere_in_water_um2_per_um3": {"400 to 700 nm": 26, "700 to 1350 nm": 7.6}, "mean_interband_ε2_from_800_to_2500_nm": 20}, "ground_state": {"method": "r²SCAN", "program": "dft", "energy_above_hull_meV_per_atom": 8, "magnetic_order": "none"}, "notes_on_the_results": {"notes": ["The free electrons' plasma energy is 5.12 eV (5.2 across c and 5.0 along c). The mean ε₁ first rises through zero at 2.24 eV, but with an ε₂ of 7.0 that is too damped to count as a plasmon. The lowest zero that is sharp, or has little loss, is the plasmon at 12.63 eV.", "Up to 8 eV, the mean ε₂ of the transitions between bands has a local peak of 13 at 4.4 eV. It is already over 1 at 0.3 eV, the lowest energy that is looked at, so no onset is given. A clear window, in which it stays under 1 just above the plasmon, is looked for only where the plasmon lies under 5 eV.", "Between 0.5 and 5 eV, a small sphere of it in water absorbs with its most prominent peak at 2.00 eV, where its cross-section for each volume is 34 μm² per μm³ and ε is −2.7 + 6.2i. By 5 eV that cross-section has risen further, to 47. The sphere's plasmon needs ε₁ near −3.5 and a small ε₂.", "From 4.48 eV to 4.67 eV, ε₁ is negative for one polarisation and positive for another. But to count as hyperbolic it has to be larger in size than ε₂ in both, and no such range is 0.05 eV wide. Within that stretch it comes nearest at 4.55 eV, where ε is 0.70 + 12i across c and −0.65 + 12i along c."]}, "run_times": {"this_property": ["r²SCAN single point with independent-particle optics (8 atoms, 500 k-points, 131 bands, k·p interpolation between the k-points): 87 s on 4 vCPUs (AMD EPYC)."]}}